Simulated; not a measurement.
{"formula": "Co7Ge3", "space_group": "C2/m", "property": "plasma frequency and Fermi velocity", "method": {"name": "r²SCAN", "program": "The DFT code and BoltzTraP2 26.3.1", "known_error": "In our tests on 28 metals, its plasma frequencies missed the measured ones by 13% in the median and were mostly too high, most of all in the magnets Fe and FeSn, at 1.7 and 2.6 times the measured."}, "notes": ["BoltzTraP2 interpolated the bands from 1403 irreducible k-points. The sums over the Fermi surface are at 300 K, without spin–orbit coupling. The plasma frequency is Drude's, unscreened. All electrons are taken to have one mean free path λ, which isn't calculated. Correlations that make electrons heavier are left out.", "These are the figures of the magnetic order that is given, and can change much with that order.", "The remaining notes are on the crystal's structure and ground state.", "r²SCAN puts the magnetic metals Cr, Fe and Co too low in energy beside many of their compounds, so one that has been made can seem unstable, most of all where that element is among its competing phases.", "r²SCAN can give a metal moments that are too large, or that the real one lacks, and can choose the wrong order."], "caution": "The crystal's structure or ground state is in some doubt; see the notes after the results.", "structure": {"cell": {"a": 12.252, "b": 3.97, "c": 4.954, "beta": 107.05}, "sites": [["Co", "2a", 0, 0, 0], ["Co", "4i", 0.1991, 0, 0.7832], ["Co", "4i", 0.4014, 0, 0.1047], ["Co", "4i", 0.3972, 0, 0.6022], ["Ge", "2c", 0, 0, 0.5], ["Ge", "4i", 0.1994, 0, 0.268]], "relaxed_in": "r²SCAN", "starting_structure": "a calculated one from the Alexandria database"}, "values": {"plasma_frequency_eV": 4.92, "rms_fermi_velocity_1e5_m_per_s": 4.61, "resistivity_times_mean_free_path_1e-16_ohm_m2": 12.5, "lowest_plasma_frequency_eV": 4.6, "highest_plasma_frequency_eV": 5.23, "resistivity_times_mean_free_path_along_best_axis_1e-16_ohm_m2": 10.4, "resistivity_times_mean_free_path_along_worst_axis_1e-16_ohm_m2": 14.7, "spin_polarisation_of_current_percent": 82}, "ground_state": {"method": "r²SCAN", "program": "dft", "energy_above_hull_meV_per_atom": 75, "magnetic_order": "ferromagnetic"}, "notes_on_the_results": {"notes": ["The plasma frequency is 5.23 eV along b, 4.90 at 23° from the normal to the ab plane and 4.60 at 4° from [10−1], with a root mean square of 4.92.", "The resistivity times λ is 10.4 × 10⁻¹⁶ Ω m² along b, 13.2 at 8° from the normal to the ab plane and 14.7 at 8° from a, with a harmonic mean of 12.5.", "The mean plasma frequency is 4.69 eV for the majority spin and 1.47 eV for the minority spin, which add in squares. In these sums the two spins have 0.16 and 0.34 states per eV and atom, with root-mean-square velocities of 7.70 and 1.68 × 10⁵ m/s. With one relaxation time, the current's spin polarisation is 82%, in favour of the majority spin.", "The remaining notes are on the crystal's structure and ground state.", "The crystal's relaxation moved far from the starting structure."]}, "run_times": {"this_property": ["r²SCAN single point with band energies, 8 runs (10 atoms, 800 k-points, spin-polarised): from 27 s (bands at 216 k-points) to 66 s (bands at 467 k-points) on 16 vCPUs (AMD EPYC), summing to 5.1 min.", "BoltzTraP2, band interpolation and Boltzmann transport, 3 runs (10 atoms): from 19 s (14 bands, 216 irreducible k-points) to 24 s (13 bands, 1,403 irreducible k-points) on 4 vCPUs (AMD EPYC), summing to 62 s.", "Together these used 86 vCPU-minutes."]}}